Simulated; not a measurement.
{"material": "amorphous Ge₁₅P₁₅Se₃₅Te₃₅", "nominal_atomic_percent": {"Ge": 15.0, "P": 15.0, "Se": 35.0, "Te": 35.0}, "how_its_cells_were_made": "A learned potential (a NEP) cooled 6 melts of about 100 atoms (starting temperature 1200 K) at 0.7 K/ps, under 0.3 GPa, and another, PET-MAD, annealed them. VASP, in r²SCAN+rVV10 without spin, then relaxed each glass's atoms and volume at 0 K. The melts were cooled under a load, which was chosen to bring six trial glasses near their measured densities. So fast a quench leaves more disorder than a real glass has, and the composition may really crystallise or unmix.", "cell": "Number 3 of 6. One cell's values scatter about the glass's.", "atoms_in_the_cell": {"Ge": 15, "P": 14, "Se": 34, "Te": 34}, "structure": {"method": "A learned potential's quench, last relaxed in r²SCAN+rVV10 by our DFT code.", "cubic_cell_side_angstrom": 14.633, "positions_angstrom": {"Ge": [[3.32, 9.19, 3.3], [0.25, 0.94, 9.38], [6.98, 9.87, 8.39], [8.75, 1.32, 10.46], [13.74, 5.38, 12.82], [6.94, 1.92, 0.1], [2.46, 5.93, 12.2], [4.94, 0.25, 6.43], [3.61, 3.57, 0.38], [11.6, 1.9, 8.56], [0.92, 11.23, 1.07], [7.87, 13.44, 12.72], [14.32, 3.24, 7.0], [4.25, 12.12, 7.46], [6.13, 8.15, 1.19]], "P": [[10.97, 7.57, 12.98], [3.01, 8.86, 14.15], [12.88, 1.37, 6.67], [10.27, 1.51, 12.23], [12.91, 8.84, 10.27], [7.77, 4.5, 5.96], [6.6, 1.82, 6.98], [9.33, 8.57, 10.68], [6.57, 1.61, 3.9], [0.89, 2.15, 13.18], [4.57, 1.55, 2.93], [8.57, 7.76, 5.92], [6.03, 3.25, 5.39], [9.4, 10.79, 10.93]], "Se": [[7.06, 9.48, 6.02], [2.35, 1.58, 0.21], [5.53, 3.51, 13.65], [12.99, 1.82, 10.5], [5.67, 2.84, 8.79], [2.18, 8.31, 12.08], [4.38, 5.22, 10.99], [8.58, 11.54, 8.97], [2.42, 5.55, 14.55], [14.09, 7.43, 14.0], [13.78, 3.35, 14.11], [6.08, 12.8, 6.07], [13.25, 5.11, 8.08], [3.34, 0.92, 4.77], [4.81, 10.53, 9.13], [1.68, 13.03, 2.41], [2.49, 11.08, 13.87], [14.06, 14.28, 7.56], [7.38, 7.95, 9.72], [3.64, 14.26, 8.32], [11.46, 5.46, 12.15], [4.09, 3.78, 2.72], [10.2, 14.02, 12.94], [5.25, 8.7, 13.65], [9.87, 0.29, 8.64], [1.57, 2.63, 8.34], [7.79, 11.05, 12.56], [0.57, 5.15, 10.99], [6.85, 0.01, 10.95], [7.78, 2.61, 2.25], [0.42, 3.91, 4.86], [4.42, 7.22, 2.57], [9.27, 3.01, 5.12], [7.4, 6.29, 4.59]], "Te": [[13.29, 11.34, 14.37], [11.24, 10.75, 1.51], [8.15, 6.47, 1.16], [1.34, 6.23, 5.54], [1.46, 14.04, 11.08], [10.96, 14.16, 4.3], [4.55, 11.38, 2.6], [3.71, 5.27, 6.7], [3.26, 8.88, 5.91], [8.98, 3.1, 13.64], [10.16, 8.65, 4.15], [12.49, 8.33, 5.49], [6.36, 14.01, 0.14], [0.82, 9.14, 2.61], [12.95, 10.93, 6.57], [13.9, 0.84, 1.81], [10.77, 4.38, 8.45], [2.1, 11.33, 6.24], [9.75, 12.99, 2.08], [0.78, 11.41, 9.67], [7.85, 3.7, 9.86], [13.93, 13.3, 3.59], [14.45, 14.49, 13.49], [10.93, 8.32, 8.77], [11.47, 4.27, 5.05], [11.89, 7.39, 0.68], [12.77, 11.37, 10.59], [10.55, 12.17, 6.16], [11.24, 1.61, 1.64], [7.05, 10.23, 2.4], [4.08, 6.78, 8.98], [0.11, 8.76, 8.54], [11.58, 4.26, 2.27], [8.48, 7.24, 13.11]]}}, "density": {"method": "The volume that VASP's r²SCAN+rVV10 gave after the learned potential's quench.", "known_error": "It was about 4% under the measured density in 32 chalcogenide glasses and films.", "g_per_cm3": 4.53}, "thermal_conductivity": {"method": "Calculated by the harmonic theory of Allen and Feldman, in r²SCAN+rVV10 without spin, by our plane-wave PAW DFT code. That relaxed the cell's atoms again at its volume, to 0.003 eV/Å, and found its force constants by perturbation theory, at 300 eV and Γ. They were interpolated to 4×4×4 wavevectors, with the long-ranged forces of the Born charges. A mode's diffusivity sums its couplings to the others by the heat flux, and we gave that sum's delta function a Gaussian's standard deviation of 0.36 meV, which is four spacings of the lower half of the modes. The modes have Bose–Einstein statistics, and the structure is frozen at every temperature. Anharmonicity, the long free paths of sound waves, any electrons' heat and a film's interfaces are left out.", "known_error": "It usually reads low, and it failed its check on changes. For about 35 chalcogenide glasses and films at room temperature, it gave a median of about 0.75 of the measured value, and 0.6 to 1.15 for eight in ten. Most bulk selenides read about 0.7, as did Ge₂Sb₂Te₅, the best-measured film, while one laboratory's films and two Te-rich glasses mostly read high. It followed the changes among bulk Ge–Ga–Se glasses, but among like tellurides it did worse than assuming none. Other temperatures are unchecked, and many such glasses soften or crystallise below 600 K.", "at_300_k_w_per_m_k": 0.116, "along_x_y_and_z_at_300_k_w_per_m_k": [0.114, 0.115, 0.119], "by_temperature_w_per_m_k": {"100 K": 0.107, "150 K": 0.112, "200 K": 0.114, "250 K": 0.115, "300 K": 0.116, "400 K": 0.117, "500 K": 0.117, "600 K": 0.117}}, "dielectric_response": {"method": "Perturbation theory in r²SCAN+rVV10 by our DFT code, on one shifted k-point, with the ions' part from the harmonic modes at Γ. One soft mode can dominate that part in a cell.", "known_error": "These weren't checked against measurements, and defect levels in a quenched cell's gap can inflate them. In 99 chalcogenide cells the electronic constant was a median 6% above that of a method in VASP, and the static one 9%. In this cell, the program warned that the k-points may be too few for this response.", "electronic_dielectric_constant": 9.09, "static_dielectric_constant": 13.0, "mean_born_charges_e": {"Ge": 2.33, "P": 0.52, "Se": -1.23, "Te": -0.01}}, "run_times": ["r²SCAN+rVV10 relaxation, perturbation theory with a field and Allen–Feldman sums in our DFT code (97 atoms): 957 s on 16 vCPUs (AMD EPYC)."]}